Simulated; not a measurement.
{"formula": "BaMnO3", "space_group": "P6_3cm", "property": "band gap", "method": {"name": "HSE06, without phonons or spin–orbit coupling", "program": "dft", "known_error": "In our tests on 44 magnetic insulators of 3d metals, HSE06 missed the measured gap, mostly an edge of absorption, by 0.7 eV on average, and was usually too wide."}, "notes": ["Excitations within a partly filled d shell can absorb light far below this gap.", "The remaining notes are on the crystal's structure and ground state.", "r²SCAN+U can choose the wrong magnetic order, or give one to a crystal that really has none."], "structure": {"cell": {"a": 9.906, "c": 4.868}, "sites": [["Ba", "6c", 0.3338, 0, 0], ["Mn", "2a", 0, 0, 0.1899], ["Mn", "4b", "1/3", "2/3", 0.2934], ["O", "6c", 0.1477, 0, 0.4378], ["O", "12d", 0.1856, 0.5188, 0.545]], "relaxed_in": "r²SCAN+U (U = 1.7 eV on Mn)", "starting_structure": "a calculated one from the Alexandria database"}, "values": {"band_gap_eV": 4.01, "gap_type": "direct", "valence_top_at": "Γ", "conduction_bottom_at": "Γ", "least_direct_gap_eV": 4.01, "sizes_of_the_largest_moments_within_atomic_spheres_μB": {"Mn": 2.58}}, "measured": ["Measured: ordered moment 1.31 μB (for Mn, at 1.7 K, by neutron diffraction, on a powder)."], "ground_state": {"method": "r²SCAN+U", "program": "dft", "energy_above_hull_meV_per_atom": 0, "band_gap_eV": 2.87, "magnetic_order": "antiferromagnetic"}, "run_times": {"this_property": ["HSE06 single point with band energies (30 atoms, 45 k-points, bands at 4 k-points, spin-polarised): 5.6 min on 32 vCPUs (AMD EPYC)."]}}